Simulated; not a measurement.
{"formula": "Ga2Te3", "space_group": "Cc", "property": "point defect", "of": {"defect": "F on Te's site", "site": ["Te", "4a", 0.1275, 0.4176, 0.3581]}, "method": {"name": "r²SCAN+rVV10 supercell at one k-point, searched from several starting structures in PBEsol, corrected for its size, and set against HSE06's band edges", "program": "VASP 6.6.1, with our DFT code for the band edges and the permittivity, and pydefect 0.10.1 for the correction", "known_error": "Twenty donors' levels were 0.15 eV from measured ones on average, but the seven deeper than 0.1 eV were 0.4 off and the worst 1.4; formation energies were 0.5 eV off for Schottky and Frenkel pairs, nearly all in halides, and a like calculation of neutral oxygen vacancies was 0.8 eV off."}, "notes": ["Charges from +1 to −1 were calculated, in a supercell of 50 atoms whose images lie 11.7 Å apart. There, at one mean-value k-point, away from Γ, VASP relaxed 13 defect structures with PBEsol, and then, with r²SCAN+rVV10, the best at each charge that the defect held. A relaxation stops, often at its first step in the second functional, once it is predicted to gain under 4 meV more in the first or 8 meV in the second, and that gain is counted. One that runs out of steps may have up to 50 meV left. The size correction (after Kumagai and Oba) uses a static permittivity of 12.0 to 15.3 by axis. Of three sites it is on the one that is lowest at a charge of +1, by 0.70 and 1.11 eV in PBEsol. Its other charges were started only there, and on another site its levels may differ.", "F₂ is taken as no richer than at 1000 K and 1 bar, and all else is at 0 K.", "Only the nearest neighbours are listed, so longer bonds may be left out.", "The remaining notes are on the crystal's structure and ground state.", "Without spin–orbit coupling, a narrow gap in r²SCAN+rVV10 of a compound of Sb, Te, Hg or Tl can be too wide as well as too narrow.", "With spin–orbit coupling a gap in r²SCAN+rVV10 is usually too narrow, so it needn't be nearer the real one than the gap without."], "values": {"host_band_gap_eV": 1.35, "stable_charges": [1, -1], "transition_levels": [{"charges": "+1/-1", "above_valence_band_eV": 0.57, "below_conduction_band_eV": 0.78}], "formation_energy_with_fermi_level_at_valence_band_top_eV": {"+1": 0.84, "0": 1.52, "-1": 1.99}, "formation_energy_with_fermi_level_in_mid_gap_eV": 1.32, "growth_for_these_energies": {"favours_the_defect": "most", "chemical_potentials_from_elements_at_0_K_eV": {"F": -3.7, "Te": -0.19}, "in_equilibrium_with": ["solid Ga₇Te₁₀ from the Materials Project", "solid GaF₃ from the Materials Project"]}, "capture_of_a_carrier": {"charge_before": 1, "captures": "electron", "zero_phonon_line_eV": 0.68, "relaxation_energy_eV": 0.47, "mean_phonon_energy_meV": 9, "huang_rhys_factor": 50.2, "classical_barrier_to_nonradiative_capture_eV": 0.02, "emission_peak_if_radiative_eV": null, "emission_width_at_300_K_eV": null}}, "structure": {"cell": {"a": 7.231, "b": 12.634, "c": 7.21, "beta": 108.83}, "sites": [["Ga", "4a", 0, 0.0866, 0], ["Ga", "4a", 0.0283, 0.2497, 0.5032], ["Te", "4a", 0.1275, 0.4176, 0.3581], ["Te", "4a", 0.1384, 0.2637, 0.8915], ["Te", "4a", 0.1697, 0.0772, 0.3873]], "relaxed_in": "r²SCAN+rVV10", "starting_structure": "a calculated one from the Materials Project"}, "ground_state": {"method": "r²SCAN+rVV10", "program": "our DFT code", "energy_above_hull_meV_per_atom": 0, "magnetic_order": "none"}, "notes_on_the_results": {"notes": ["Aligned by the mean electrostatic potential, HSE06's valence-band top lies 0.21 eV below r²SCAN+rVV10's, and its conduction-band bottom 0.21 eV above r²SCAN+rVV10's, whose gap is 0.93 eV with the supercell's settings. These values leave out spin–orbit coupling, which narrows the ground state's gap by 0.16 eV. Unless it is said below, a deep level stays put while those edges move, so its depth changes by that edge's shift.", "The level (+1/−1) takes more than one electron at once (negative U), and there the charge 0 lies 0.10 eV higher.", "At a charge of +1, it has 2 Ga at 1.97 to 2.01 Å, where Te had 2 Ga at 2.56 Å, and lies 1.1 Å off the site. At a charge of −1, it has 2 Ga at 1.84 to 2.34 Å, where Te had 2 Ga at 2.56 Å, and lies 1.1 Å off the site, and one Ga atom has moved 1.0 Å towards the defect's site.", "At a charge of +1 the defect can capture an electron from the conduction-band bottom, which frees 0.68 eV. The atoms then move, by 7.8 amu^½ Å in mass-weighted distance, and give 0.47 eV to phonons, so the emission peaks at 0.20 eV. Of that relaxation, 0.03 eV is the correction for the cell's size, mostly for the ions' polarisation beyond it. The motion and its forces are only those within the cell. By the forces that set off that motion, the phonons' mean energy is 9 meV, and so the Huang–Rhys factor is 50. That makes the band 0.16 eV wide at half its height in the cold, and 0.37 eV at 300 K. The two states' parabolas cross 0.02 eV up, which is the classical barrier to capture without light. Any error in HSE06's gap passes into these energies. This capture is at the level (+1/0), 0.67 eV above the valence-band top and 0.68 eV below the conduction-band bottom. That isn't among the levels above, since the state at a charge of 0 misses being stable by 0.10 eV where it comes nearest. In that state, with one unpaired electron and 58% of the atoms' spin on one Ga and one Te, it has 2 Ga at 1.88 to 2.23 Å, where Te had 2 Ga at 2.56 Å, and lies 1.0 Å off the site. Stiff modes rule the phonons' mean energy, so the Huang–Rhys factor is a lower bound. By these energies so much of what the capture frees goes to phonons that it would hardly give light, so its peak and width are only for information. In our tests in GaN, this method's emission peaks were 0.15 to 0.9 eV too low."]}, "run_times": {"this_property": ["Our DFT code, r²SCAN single point, 2 runs (10 atoms): 14 s (36 k-points) and 27 s (5×5×5 k-mesh) on 4 vCPUs (AMD EPYC).", "Our DFT code, r²SCAN single point with band energies (10 atoms, 36 k-points, bands at 79 k-points): 18 s on 16 vCPUs (AMD EPYC).", "Our DFT code, r²SCAN single point with band energies, 3 runs (10 atoms): from 18 s (4×4×4 k-mesh, bands at 4 k-points) to 26 s (36 k-points, bands at 46 k-points) on 4 vCPUs (AMD EPYC), summing to 68 s.", "Our DFT code, HSE06 single point with band energies (10 atoms, 60 k-points, bands at 5 k-points): 5.0 min on 16 vCPUs (AMD EPYC).", "Our DFT code, r²SCAN DFPT Γ-point phonons, permittivity and Born charges with their ground state (10 atoms, 80 k-points, 6×6×6 k-mesh for the density and further k-points of its own for the field's response): 3.9 min on 16 vCPUs (AMD EPYC).", "pydefect, finite-size charge corrections, 13 runs: 1 to 3 s each on 4 vCPUs (AMD EPYC), summing to 32 s.", "Its runs, timed or not, include those on the perfect crystal, and any on an element, but not those behind its hull of competing phases."]}}